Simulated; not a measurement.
{"formula": "CoAs2", "space_group": "P2_1/c", "property": "point defect", "of": {"defect": "Si on As's site", "site": ["As", "4e", 0.1571, 0.1344, 0.8259]}, "method": {"name": "HSE06 supercell at one k-point, with the atoms held where r²SCAN left them after a search in PBEsol, and corrected for its size", "program": "VASP 6.6.1, with our DFT code for the band gap and the permittivities, our DFT code for the step to the valence-band top, and pydefect 0.10.1 for the correction", "known_error": "Only two deep acceptors' levels were checked, which were 0.06 and 0.13 eV deeper than measured. Any check of this hybrid's levels against measurement, here or in the notes, used r²SCAN's step from the supercell's highest filled level to the valence-band top. None was repeated with the hybrid's own step, which is used here. That step is calculated in our DFT code, and is taken to be the same in VASP."}, "notes": ["Only the nearest neighbours are listed, so longer bonds may be left out.", "HSE06 may make the gap of a non-magnetic compound of Co far too wide, as it does pyrite's by over 1 eV, so levels may lie nearer one edge or both than is given."], "caution": "Some of these results are doubtful; see the notes after them.", "structure": {"cell": {"a": 5.886, "b": 5.847, "c": 5.937, "beta": 115.78}, "sites": [["Co", "4e", 0.2286, 0.0012, 0.2157], ["As", "4e", 0.1571, 0.1344, 0.8259], ["As", "4e", 0.3459, 0.6324, 0.1335]], "relaxed_in": "r²SCAN", "starting_structure": "a measured one from the Crystallography Open Database"}, "values": {"host_band_gap_eV": 0.28, "stable_charges": [0, -1], "transition_levels": [{"charges": "0/-1", "above_valence_band_eV": null, "below_conduction_band_eV": null}]}, "ground_state": {"method": "r²SCAN", "program": "our DFT code", "energy_above_hull_meV_per_atom": 0, "magnetic_order": "none"}, "notes_on_the_results": {"notes": ["Charges from +1 to −1 were calculated, in a supercell of 72 atoms whose images lie 10.7 Å apart. There, at one mean-value k-point, away from Γ, VASP relaxed seven defect structures with PBEsol, and then, with r²SCAN, the best at each charge that the defect held. A relaxation stops, often at its first step in the second functional, once it is predicted to gain under 4 meV more in the first or 8 meV in the second, and that gain is counted. One that runs out of steps may have up to 50 meV left. The size correction (after Kumagai and Oba) uses a static permittivity of 32 to 39 by axis, from our DFT code's perturbation theory with r²SCAN. That functional gives this crystal a direct gap of only 0.30 eV, so the permittivity is a rough one, from a coarse k-mesh that avoids the points of high symmetry. Of two sites it is on the one that is lowest at a charge of −1, by 0.06 eV in PBEsol. Its other charges were started only there, and on another site its levels may differ.", "VASP then ran HSE06 on two of the defect's structures and on the perfect cell, with the atoms held. Those are the states that were stable in r²SCAN or might become so, and the hybrid hasn't tested any other charge. The valence-band top is the perfect cell's highest level, moved by HSE06's own step from its k-point to the true top, and the gap of 0.3 eV is HSE06's by our DFT code. The step from the perfect cell's highest filled level to the valence-band top is 0.18 eV, by two HSE06 runs in our DFT code on r²SCAN's structures: the perfect supercell at its one k-point, and the crystal's own cell on a k-mesh. Having only one k-point shifts that level, usually downwards through the exact exchange, and counting the step from it cancels that error.", "A carrier that is widely spread in r²SCAN isn't shown to be localised in the hybrid. In so small a cell its exchange with itself and the size correction then make its level too deep, so that isn't settled. In our tests such acceptors came out 0.15 to 0.35 eV deeper than measured.", "As the Fermi level rises through the gap, the defect's charge goes from 0 to −1. (0/−1) isn't settled, and came out 0.10 eV above the valence-band top and 0.18 eV below the conduction-band bottom. No positive state was found to be stable in the gap.", "Counting from the valence-band top, the study from r²SCAN's energies, in the same gap, has (0/−1) shallow, under 0.01 eV from the valence-band top by a hydrogen-like model.", "At a charge of −1, it has 3 Co at 2.30 Å and 1 As at 2.42 Å, where As had 3 Co at 2.31 Å and 1 As at 2.47 Å. At a charge of 0, with one unpaired electron, it has 3 Co at 2.30 Å and 1 As at 2.43 Å, where As had 3 Co at 2.31 Å and 1 As at 2.47 Å.", "The remaining notes are on the crystal's structure and ground state.", "In r²SCAN, a gap as narrow as this crystal's is often half the real one, or less."]}, "run_times": {"this_property": ["Our DFT code, r²SCAN single point (12 atoms, 48 k-points): 10 s on 4 vCPUs (AMD EPYC).", "Our DFT code, HSE06 single point with band energies, 2 runs (12 atoms, 96 k-points): 3.5 min (bands at 5 k-points) and 4.3 min (bands at 7 k-points) on 16 vCPUs (AMD EPYC).", "Our DFT code, r²SCAN single point with band energies (12 atoms, 5×5×5 k-mesh, bands at 4 k-points): 11 s on 4 vCPUs (AMD EPYC).", "Our DFT code, r²SCAN DFPT permittivity and Born charges with their ground state (12 atoms, 48 k-points): 5.2 min on 16 vCPUs (AMD EPYC).", "Our DFT code, r²SCAN DFPT Γ-point phonons with their ground state (12 atoms, 48 k-points): 21 min on 16 vCPUs (AMD EPYC).", "pydefect, finite-size charge corrections, 7 runs: 2 to 3 s each on 4 vCPUs (Intel Xeon), summing to 16 s.", "Our DFT code, HSE06 single point of the perfect supercell for the step to the valence-band top (72 atoms, 1 k-point): 26 s on 16 vCPUs (Intel Xeon).", "Our DFT code, HSE06 single point with band edges for the step to the valence-band top (12 atoms, 125 k-points): 22 s on 16 vCPUs (Intel Xeon).", "Its runs, timed or not, include those on the perfect crystal, and the semilocal search for the defect's structures."]}}